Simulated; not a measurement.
{"formula": "TlYSeS", "space_group": "P6_3mc", "property": "relaxed structure and formation energy", "method": {"name": "r²SCAN+rVV10", "program": "our DFT code"}, "notes": ["A learned potential took the relaxation's first steps, and DFT finished it. No distortion of lower symmetry was looked for, except any that an order of spins or orbitals brings, so the crystal may be unstable against one.", "The values with spin–orbit coupling rest on a further run, with no atom moved. All the others leave it out. In our tests on six compounds, our DFT code and VASP differed by 0.01 eV per atom on average in the coupling's effect on the formation energy.", "The hull is built from a list of measured and predicted phases of these elements, in the same method. Most of those were relaxed by a learned potential and then loosely by DFT, which in a few left the potential's cell as it was.", "In our tests the cohesive energies of 22 transition metals missed by 0.4 eV per atom on average, and a compound carries its elements' errors in proportion.", "Without spin–orbit coupling, which lowers free atoms of Tl, Pb, Bi and Po, the cohesive energy is too high.", "Our list of phases has no other structure of this formula, so none was compared.", "The gap in r²SCAN+rVV10 is typically 20 to 30% too narrow, by our tests.", "With spin–orbit coupling a gap in r²SCAN+rVV10 is usually too narrow, so it needn't be nearer the real one than the gap without."], "values": {"formation_energy_eV_per_atom": -1.667, "energy_above_hull_meV_per_atom": 5, "cohesive_energy_eV_per_atom": 4.79, "band_gap_eV": 1.57, "gap_is_direct": false, "least_direct_gap_eV": 2.73, "density_g_per_cm3": 6.19, "volume_Å3_per_atom": 27.12, "magnetic_order": "none", "formation_energy_with_spin_orbit_eV_per_atom": -1.629, "band_gap_with_spin_orbit_eV": 1.35, "least_direct_gap_with_spin_orbit_eV": 2.6, "dimensions_of_bonding": 3, "is_polar": true, "nearest_neighbours_Å": {"Y–S": 2.74, "Y–Se": 2.87, "Tl–Se": 3.23}, "neighbours": {"Tl": "3 Se at 3.23 Å and 3 S at 3.28 Å [TlSe₃S₃ trigonal prism]", "Y": "3 S at 2.74 Å and 3 Se at 2.87 Å [YS₃Se₃ octahedron, angles 87 to 95°]", "Se": "3 Y at 2.87 Å and 3 Tl at 3.23 Å", "S": "3 Y at 2.74 Å and 3 Tl at 3.28 Å"}, "lowest_mixture_of_other_formulas": [{"formula": "TlYS2", "space_group": "R-3m", "share_of_atoms": 0.5, "formation_energy_eV_per_atom": -1.736, "structure_is_from": "the Materials Project"}, {"formula": "TlYSe2", "space_group": "R-3m", "share_of_atoms": 0.5, "formation_energy_eV_per_atom": -1.608, "structure_is_from": "the Materials Project"}], "energy_above_that_mixture_meV_per_atom": 5}, "structure": {"cell": {"a": 4.057, "c": 15.222}, "sites": [["Tl", "2b", "1/3", "2/3", 0], ["Y", "2a", 0, 0, 0.2448], ["Se", "2b", "1/3", "2/3", 0.3537], ["S", "2b", "1/3", "2/3", 0.651]], "relaxed_in": "r²SCAN+rVV10", "before_relaxation": {"source": "a calculated one from the Open Quantum Materials Database", "space_group": "P6_3mc", "cell": {"a": 4.101, "c": 15.372}, "sites": [["Tl", "2b", "1/3", "2/3", 0], ["Y", "2a", 0, 0, 0.2437], ["Se", "2b", "1/3", "2/3", 0.352], ["S", "2b", "1/3", "2/3", 0.6506]]}}, "notes_on_the_results": {"notes": ["Through its 3 Se and 3 S, Tl shares edges with 6 Tl and 6 Y, and corners with 6 Y. Through its 3 Se and 3 S, Y shares edges with 6 Tl and 6 Y, and corners with 6 Tl.", "The formation energy is relative to hcp Tl, hcp Y (ferromagnetic in r²SCAN+rVV10, unlike the real metal; the moments lower that metal by about 40 meV per Y atom), trigonal Se and orthorhombic S₈.", "No moments survive from a start with parallel spins.", "The band gap is indirect, from Γ to K. The least direct gap lies at M."], "on_the_method": {"known_error": "On compounds with a large volume per atom in our tests, it missed measured formation enthalpies by 0.06 eV per atom and volumes by 1.7% on average. Its competing phases and elements may have used any of our builds. Put on one zero, their energies agreed within 0.13 meV per atom in nine of ten, but about one magnetic run in fifty ended in another state."}}, "run_times": {"relaxation_and_ground_state": ["The learned potential PET-MAD, first guess at the structure, which DFT may not use (8 atoms): 9 s on 4 vCPUs (Intel Xeon).", "Our DFT code, r²SCAN+rVV10 single point, 2 runs (8 atoms): 11 s (50 k-points) and 20 s (72 k-points, spin-polarised) on 4 vCPUs (Intel Xeon).", "Our DFT code, r²SCAN+rVV10 relaxation (8 atoms, 72 k-points, 5 steps): 15 s on 4 vCPUs (Intel Xeon).", "Our DFT code, r²SCAN+rVV10 relaxation (8 atoms, 243 k-points, 4 steps): 9 s on 16 vCPUs (AMD EPYC).", "Our DFT code, r²SCAN+rVV10 single point with band energies, 2 runs (8 atoms, 72 k-points): 12 s (bands at 11 k-points) and 24 s (bands at 47 k-points) on 4 vCPUs (Intel Xeon).", "Our DFT code, r²SCAN+rVV10+SOC single point with band energies, 2 runs (8 atoms, 50 k-points): 11 s (with a search for the band edges over many further k-points) and 12 s (bands at 9 k-points) on 16 vCPUs (Intel Xeon).", "Together these used 15 vCPU-minutes."]}}